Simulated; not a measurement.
{"series": "Core levels of the products of the adsorption of the compounds MCl4 on dried amorphous SiO₂, with strained, exposed Si and 1.4 free OH per nm²", "what_changes": "the central atom M", "about": "These values are gathered from the members' own records, and the series may have further members that aren't given here. A pair of members is compared in the methods that have both. The methods disagree on it if two put it in opposite orders, each by more than any stated margin, and it's otherwise too close to tell if one is within that margin. Signs are counted likewise. A percentage is null where the mean size is within the margin. Agreement between methods doesn't show that they're right.", "quantities": [{"quantity": "shift of the named atom's line from the free molecule's, in eV", "methods_and_checks": ["Plane-wave PAW DFT in VASP 6.6.1, as the difference of total energies with and without a core hole, corrected on a surface for the hole's periodic images. Each functional takes the same structure, which r²SCAN+rVV10 in our DFT code relaxed, mostly from a learned potential's proposal. Each element's binding energies are tied to one measured line, so the functionals' agreement on their size shows little, and it's their changes between members that test them. The runs have a frozen core, and on our test molecules r²SCAN's 2p shifts of Al, Si, P and S were on average 6 to 7% larger than all-electron PySCF's, by up to 0.6 eV, and some metals' were off by as large a share or more. A small shift whose initial- and final-state parts nearly cancel can be off by a larger one. A member with unlike atoms of an element gives the sort that its note names. Unless the quantity names an element, that atom can be of another element from one member to the next, as the one that binds comes first. Outside metals each face has its own zero, its vacuum level, so a change of binding energy between faces includes that of their potentials, and spectra wouldn't show it as it stands. Members can differ in their site and coverage, and their own records have the known errors."], "members": [{"member": "SiCl4", "note": "2p3/2 of Si in Cl3Si, bonded to 3 Cl, and to O of the surface; counted from free SiCl4's Si bonded to 4 Cl; its sort is unchecked against measurements", "r²SCAN": -0.74, "HSE06": -0.75, "PBEsol": -0.78}, {"member": "ZrCl4", "note": "3d5/2 of Zr in Cl3Zr, bonded to 3 Cl, and to O of the surface; counted from free ZrCl4's Zr bonded to 4 Cl; its sort is unchecked against measurements", "r²SCAN": -0.84, "HSE06": -0.82, "PBEsol": -0.86}, {"member": "HfCl4", "note": "4f7/2 of Hf in Cl3Hf, bonded to 3 Cl, and to O of the surface; counted from free HfCl4's Hf bonded to 4 Cl; its sort is unchecked against measurements", "r²SCAN": -0.89, "HSE06": -0.87, "PBEsol": -0.9}], "agreement": {"margin": 0.1, "all methods": {"on_each_member's_sign": {"agree": 3, "disagree": 0}, "on_each_pair's_order": {"agree": 1, "disagree": 0, "too_close_to_tell": 2}}, "HSE06 against r²SCAN": {"on_each_member's_sign": {"agree": 3, "disagree": 0}, "on_each_pair's_order": {"agree": 1, "disagree": 0, "too_close_to_tell": 2}, "mean_difference": 0.01, "mean_absolute_difference_as_percent_of_the_mean_size": 2.0, "mean_absolute_difference_in_changes_between_members_as_percent_of_their_mean_size": 20.0}, "PBEsol against r²SCAN": {"on_each_member's_sign": {"agree": 3, "disagree": 0}, "on_each_pair's_order": {"agree": 1, "disagree": 0, "too_close_to_tell": 2}, "mean_difference": -0.0233, "mean_absolute_difference_as_percent_of_the_mean_size": 2.8, "mean_absolute_difference_in_changes_between_members_as_percent_of_their_mean_size": 20.0}}}, {"quantity": "Cl 2p3/2 binding energy from the clean face's vacuum level, in eV", "methods_and_checks": ["Plane-wave PAW DFT in VASP 6.6.1, as the difference of total energies with and without a core hole, corrected on a surface for the hole's periodic images. Each functional takes the same structure, which r²SCAN+rVV10 in our DFT code relaxed, mostly from a learned potential's proposal. Each element's binding energies are tied to one measured line, so the functionals' agreement on their size shows little, and it's their changes between members that test them. The runs have a frozen core, and on our test molecules r²SCAN's 2p shifts of Al, Si, P and S were on average 6 to 7% larger than all-electron PySCF's, by up to 0.6 eV, and some metals' were off by as large a share or more. A small shift whose initial- and final-state parts nearly cancel can be off by a larger one. A member with unlike atoms of an element gives the sort that its note names. Unless the quantity names an element, that atom can be of another element from one member to the next, as the one that binds comes first. Outside metals each face has its own zero, its vacuum level, so a change of binding energy between faces includes that of their potentials, and spectra wouldn't show it as it stands. Members can differ in their site and coverage, and their own records have the known errors."], "members": [{"member": "SiCl4", "note": "2p3/2 of Cl, bonded to Si of the surface; its sort is unchecked against measurements", "r²SCAN": 205.98, "HSE06": 205.99, "PBEsol": 205.95}, {"member": "ZrCl4", "note": "2p3/2 of Cl, bonded to Si of the surface; its sort is unchecked against measurements", "r²SCAN": 206.0, "HSE06": 206.01, "PBEsol": 205.96}, {"member": "HfCl4", "note": "2p3/2 of Cl, bonded to Si of the surface; its sort is unchecked against measurements", "r²SCAN": 206.0, "HSE06": 206.02, "PBEsol": 205.96}], "agreement": {"margin": 0.1, "all methods": {"on_each_member's_sign": {"agree": 3, "disagree": 0}, "on_each_pair's_order": {"agree": 0, "disagree": 0, "too_close_to_tell": 3}}, "HSE06 against r²SCAN": {"on_each_member's_sign": {"agree": 3, "disagree": 0}, "on_each_pair's_order": {"agree": 0, "disagree": 0, "too_close_to_tell": 3}, "mean_difference": 0.0133, "mean_absolute_difference_as_percent_of_the_mean_size": 0.0, "mean_absolute_difference_in_changes_between_members_as_percent_of_their_mean_size": null}, "PBEsol against r²SCAN": {"on_each_member's_sign": {"agree": 3, "disagree": 0}, "on_each_pair's_order": {"agree": 0, "disagree": 0, "too_close_to_tell": 3}, "mean_difference": -0.0367, "mean_absolute_difference_as_percent_of_the_mean_size": 0.0, "mean_absolute_difference_in_changes_between_members_as_percent_of_their_mean_size": null}}}, {"quantity": "shift from the substrate's own line, of a surface atom that the species has changed, in eV", "methods_and_checks": ["Plane-wave PAW DFT in VASP 6.6.1, as the difference of total energies with and without a core hole, corrected on a surface for the hole's periodic images. Each functional takes the same structure, which r²SCAN+rVV10 in our DFT code relaxed, mostly from a learned potential's proposal. Each element's binding energies are tied to one measured line, so the functionals' agreement on their size shows little, and it's their changes between members that test them. The runs have a frozen core, and on our test molecules r²SCAN's 2p shifts of Al, Si, P and S were on average 6 to 7% larger than all-electron PySCF's, by up to 0.6 eV, and some metals' were off by as large a share or more. A small shift whose initial- and final-state parts nearly cancel can be off by a larger one. A member with unlike atoms of an element gives the sort that its note names. Unless the quantity names an element, that atom can be of another element from one member to the next, as the one that binds comes first. Outside metals each face has its own zero, its vacuum level, so a change of binding energy between faces includes that of their potentials, and spectra wouldn't show it as it stands. Members can differ in their site and coverage, and their own records have the known errors."], "members": [{"member": "SiCl4", "note": "2p3/2 of surface Si bonded to 3 O, and to Cl of the species; its sort is unchecked against measurements", "r²SCAN": 0.32, "HSE06": 0.33, "PBEsol": 0.31}, {"member": "ZrCl4", "note": "2p3/2 of surface Si bonded to 3 O, and to Cl of the species; its sort is unchecked against measurements", "r²SCAN": 0.36, "HSE06": 0.38, "PBEsol": 0.34}, {"member": "HfCl4", "note": "2p3/2 of surface Si bonded to 3 O, and to Cl of the species; its sort is unchecked against measurements", "r²SCAN": 0.36, "HSE06": 0.38, "PBEsol": 0.35}], "agreement": {"margin": 0.1, "all methods": {"on_each_member's_sign": {"agree": 3, "disagree": 0}, "on_each_pair's_order": {"agree": 0, "disagree": 0, "too_close_to_tell": 3}}, "HSE06 against r²SCAN": {"on_each_member's_sign": {"agree": 3, "disagree": 0}, "on_each_pair's_order": {"agree": 0, "disagree": 0, "too_close_to_tell": 3}, "mean_difference": 0.0167, "mean_absolute_difference_as_percent_of_the_mean_size": 4.8, "mean_absolute_difference_in_changes_between_members_as_percent_of_their_mean_size": null}, "PBEsol against r²SCAN": {"on_each_member's_sign": {"agree": 3, "disagree": 0}, "on_each_pair's_order": {"agree": 0, "disagree": 0, "too_close_to_tell": 3}, "mean_difference": -0.0133, "mean_absolute_difference_as_percent_of_the_mean_size": 3.8, "mean_absolute_difference_in_changes_between_members_as_percent_of_their_mean_size": null}}}]}